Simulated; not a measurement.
{"formula": "Ba2InTeSe5", "space_group": "Cmc2_1", "property": "relaxed structure and formation energy", "method": {"name": "r²SCAN+rVV10", "program": "dft"}, "notes": ["A learned potential took the relaxation's first steps, and DFT finished it. No distortion of lower symmetry was looked for, except any that an order of spins or orbitals brings, so the crystal may be unstable against one.", "The values with spin–orbit coupling rest on a further run, with no atom moved. All the others leave it out.", "The hull is built from a list of measured and predicted phases of these elements, in the same method. Most of those were relaxed by a learned potential and then loosely by DFT, which in a few left the potential's cell as it was.", "The states at the Fermi level are averaged over about 0.1 eV.", "A label such as Ba1 counts that element's sites, in the structure's order.", "The formation energy is relative to bcc Ba, fcc In, trigonal Te and trigonal Se.", "Our list of phases has no other structure of this formula, so none was compared."], "values": {"formation_energy_eV_per_atom": -1.277, "energy_above_hull_meV_per_atom": 45, "cohesive_energy_eV_per_atom": 3.85, "band_gap_eV": 0.0, "states_at_fermi_level_per_eV_per_atom": 0.07, "unenhanced_sommerfeld_coefficient_mJ_per_K2_per_mol_of_atoms": 0.16, "density_g_per_cm3": 5.53, "volume_Å3_per_atom": 30.4, "magnetic_order": "none", "formation_energy_with_spin_orbit_eV_per_atom": -1.276, "band_gap_with_spin_orbit_eV": 0.0, "states_at_fermi_level_with_spin_orbit_per_eV_per_atom": 0.07, "dimensions_of_bonding": 3, "is_polar": true, "nearest_neighbours_Å": {"In–Se": 2.58, "Te–Se": 2.58, "Ba–Se": 3.25}, "neighbours": {"Ba1": "8 Se at 3.33 to 3.45 Å", "Ba2": "8 Se at 3.25 to 3.70 Å", "In": "4 Se (1 at 2.58, 1 at 2.60 and 2 at 2.69 Å) [InSe₄ tetrahedron, angles 96 to 115°]", "Te": "4 Se (1 at 2.58, 2 at 2.67 and 1 at 3.20 Å)", "Se1": "2 In at 2.69 Å (115° apart), 1 Te at 3.20 Å and 2 Ba at 3.45 and 3.70 Å", "Se2": "2 Te at 2.67 Å (116° apart) and 3 Ba (1 at 3.33 and 2 at 3.48 Å)", "Se3": "1 In at 2.60 Å and 3 Ba (1 at 3.35 and 2 at 3.36 Å)", "Se4": "1 Te at 2.58 Å and 4 Ba (2 at 3.36 and 2 at 3.40 Å)", "Se5": "1 In at 2.58 Å and 4 Ba (2 at 3.25 and 2 at 3.35 Å)"}, "shortest_distances_of_other_pairs_Å": {"Ba–Te": 3.89}, "lowest_mixture_of_other_formulas": [{"formula": "Ba2In2Se5", "space_group": "Pbca", "share_of_atoms": 0.5, "formation_energy_eV_per_atom": -1.519, "structure_is_from": "the Materials Project"}, {"formula": "BaTeSe3", "space_group": "Pnma", "share_of_atoms": 0.417, "formation_energy_eV_per_atom": -1.033, "structure_is_by_analogy": true}, {"formula": "BaSe", "space_group": "Fm-3m", "share_of_atoms": 0.056, "formation_energy_eV_per_atom": -2.395, "structure_is_from": "the Materials Project"}, {"formula": "Te", "share_of_atoms": 0.028}], "energy_above_that_mixture_meV_per_atom": 45}, "structure": {"cell": {"a": 4.536, "b": 18.713, "c": 12.895}, "sites": [["Ba", "4a", 0, 0.106, 0], ["Ba", "4a", 0, 0.1345, 0.3819], ["In", "4a", 0, 0.4337, 0.2507], ["Te", "4a", 0, 0.221, 0.6563], ["Se", "4a", 0, 0.0502, 0.6415], ["Se", "4a", 0, 0.2811, 0.0465], ["Se", "4a", 0, 0.3122, 0.3482], ["Se", "4a", 0, 0.3571, 0.6895], ["Se", "4a", 0, 0.4877, 0.9148]], "relaxed_in": "r²SCAN+rVV10", "before_relaxation": {"source": "a calculated one from the Alexandria database", "space_group": "Cmc2_1", "cell": {"a": 4.582, "b": 19.074, "c": 13.085}, "sites": [["Ba", "4a", 0, 0.1062, 0], ["Ba", "4a", 0, 0.134, 0.381], ["In", "4a", 0, 0.4327, 0.2481], ["Te", "4a", 0, 0.2203, 0.6571], ["Se", "4a", 0, 0.0532, 0.6374], ["Se", "4a", 0, 0.2796, 0.0452], ["Se", "4a", 0, 0.3119, 0.3455], ["Se", "4a", 0, 0.3559, 0.69], ["Se", "4a", 0, 0.4888, 0.9113]]}}, "notes_on_the_results": {"notes": ["Through its 8 Se, Ba1 shares faces with 3 Ba, edges with 3 Ba, 2 In and 2 Te, and corners with 4 Ba, 2 In and 1 Te. Through its 8 Se, Ba2 shares faces with 3 Ba and 1 Te, edges with 3 Ba, and corners with 4 Ba, 5 In and 4 Te. Through its 4 Se, In shares edges with 2 Ba, and corners with 7 Ba, 2 In (In–Se–In 115°) and 2 Te. Through its 4 Se, Te shares a face with 1 Ba, edges with 2 Ba, and corners with 5 Ba, 2 In and 2 Te (Te–Se–Te 116°).", "No moments survive from a start with parallel spins."], "on_the_method": {"known_error": "On compounds with a large volume per atom in our tests, it missed measured formation enthalpies by 0.06 eV per atom and volumes by 1.7% on average. Its competing phases and elements may have used any of our builds. Put on one zero, their energies agreed within 0.13 meV per atom in nine of ten, but about one magnetic run in fifty ended in another state."}}, "run_times": {"relaxation_and_ground_state": ["The learned potential PET-MAD, first guess at the structure, which DFT may not use (18 atoms): 12 s on 4 vCPUs (Intel Xeon).", "r²SCAN+rVV10 single point (18 atoms, 20 k-points, spin-polarised): 31 s on 4 vCPUs (AMD EPYC).", "r²SCAN+rVV10 single point, 3 runs (18 atoms): from 10 s (81 k-points, light settings) to 53 s (81 k-points, spin-polarised, light settings) on 16 vCPUs, summing to 1.9 min.", "r²SCAN+rVV10 relaxation (18 atoms, 80 k-points, 9 steps): 30 s on 16 vCPUs (AMD EPYC).", "r²SCAN+rVV10 single point with band energies (18 atoms, 120 k-points, bands at 99 k-points): 65 s on 16 vCPUs (AMD EPYC).", "r²SCAN+rVV10 single point with density of states (18 atoms, 60 k-points, 480-point k-mesh for the density of states): 57 s on 16 vCPUs (Intel Xeon).", "r²SCAN+rVV10+SOC single point with density of states (18 atoms, 60 k-points, 480-point k-mesh for the density of states): 3.3 min on 16 vCPUs (Intel Xeon).", "Together these used 2.1 vCPU-hours."]}}